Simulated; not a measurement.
{"formula": "PbNiMo2O8", "space_group": "P-3m1", "property": "effective masses", "method": {"name": "r²SCAN+U without spin–orbit coupling or phonons, as the bare bands' conductivity masses, averaged over each edge's carriers at 300 K", "program": "The DFT code and BoltzTraP2 26.3.1"}, "notes": ["A carrier's mass is the harmonic mean over directions.", "The distance to the next band is the least at one k-point, among the states within 0.1 eV of the edge.", "A density-of-states mass is that of one band with both spins which would hold as many carriers.", "Spin–orbit coupling on its heavy atoms can change the masses markedly.", "The moments are held in their order, which a real crystal may have lost at 300 K. Another order, even of nearly the same energy, can halve or double a heavy mass.", "These masses can depend strongly on the U, and with the same U two codes differed by a quarter in one of our tests. Real carriers in such a crystal may hop as small polarons, which are left out.", "The remaining notes are on the crystal's structure and ground state.", "In our tests on oxides of divalent Mn or Ni, the gap in r²SCAN with a U was mostly too narrow, by up to 1.8 eV.", "With spin–orbit coupling a gap in r²SCAN+U is usually too narrow, so it needn't be nearer the real one than the gap without.", "r²SCAN+U can choose the wrong magnetic order, or give one to a crystal that really has none."], "caution": "Some of these results are doubtful; see the notes after them.", "values": {"electron_mass_mₑ": 2.2, "electron_masses_by_direction_mₑ": {"in the ab plane": 1.6, "along c": 16}, "electron_density_of_states_mass_mₑ": 3.3, "effective_density_of_conduction_states_at_300_K_per_cm3": 1.5e+20, "conduction_bottom_at": "A", "distance_to_the_next_conduction_band_of_its_spin_eV": 0.0, "distance_to_the_conduction_bottom_of_the_other_spin_eV": 0.05, "hole_mass_mₑ": 4.9, "hole_masses_by_direction_mₑ": {"in the ab plane": 4.3, "along c": 6.6}, "hole_density_of_states_mass_mₑ": 2.7, "effective_density_of_valence_states_at_300_K_per_cm3": 1.1e+20, "valence_top_at": "Γ", "distance_to_the_next_valence_band_of_its_spin_eV": 0.26, "distance_to_the_valence_top_of_the_other_spin_eV": 0.14}, "structure": {"cell": {"a": 5.724, "c": 6.632}, "sites": [["Pb", "1a", 0, 0, 0], ["Ni", "1b", 0, 0, 0.5], ["Mo", "2d", "1/3", "2/3", 0.2326], ["O", "2d", "1/3", "2/3", 0.9709], ["O", "6i", 0.1616, 0.8384, 0.3105]], "relaxed_in": "r²SCAN+U (U = 2.4 eV on Ni and 2.7 eV on Mo)", "starting_structure": "a calculated one from the Alexandria database"}, "ground_state": {"method": "r²SCAN+U", "program": "dft", "energy_above_hull_meV_per_atom": 53, "magnetic_order": "ferromagnetic", "kind_of_order_is_decided_in_this_method": false}, "notes_on_the_results": {"notes": ["Two bands of one spin meet at the conduction bottom, to within 5 meV.", "The remaining notes are on the crystal's structure and ground state.", "The magnetic order is undecided, since the lowest states are too close to rank with confidence.", "The gap depends on the order: in r²SCAN+U and on the same k-points, another state, with opposed spins and no net moment, has a gap that is 0.09 eV wider."], "on_the_method": {"known_error": "We have no test on magnets or on bands as narrow as its holes', whose masses depend strongly on the functional and the U, and whose real carriers often hop as small polarons."}}, "run_times": {"this_property": ["r²SCAN+U single point with band energies, 4 runs (12 atoms, 288 k-points, spin-polarised): from 12 s (bands at 44 k-points) to 41 s (bands at 320 k-points) on 16 vCPUs (Intel Xeon), summing to 1.9 min.", "BoltzTraP2, band interpolation and Boltzmann transport (12 atoms, 13 bands, 172 irreducible k-points): 7 s on 4 vCPUs (Intel Xeon).", "Together these used 31 vCPU-minutes."]}}